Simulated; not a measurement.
{"formula": "YNi2Al3", "space_group": "P6/mmm", "property": "dilute substitutional solute", "of": {"solute": "Mn"}, "method": {"name": "r²SCAN supercell, relaxed in a fixed cell and corrected for its strain", "program": "dft", "known_error": "In pure non-magnetic metals, plain r²SCAN missed 22 measured heats of solution by 0.13 eV on average and up to 0.5, 32 changes of volume by 0.6 Å³ and up to 3.8, with transition metals' the worst, and 18 bindings with a vacancy by 0.07 eV and up to 0.2, and all three heats at saturation were 0.3 to 0.7 eV too high; no compound was checked."}, "notes": ["One atom of Mn took the place of one of Al or Ni or Y in a supercell of 54 atoms that repeats every 9.8 Å, and the atoms were relaxed in the fixed cell. Each of five unlike sites was calculated.", "An element's sites are numbered in the order in which the structure lists them."], "structure": {"cell": {"a": 8.975, "c": 4.047}, "sites": [["Y", "1a", 0, 0, 0], ["Y", "2d", "1/3", "2/3", 0.5], ["Ni", "6l", 0.1809, 0.3618, 0], ["Al", "3f", 0.5, 0, 0], ["Al", "6k", 0.2971, 0, 0.5]], "relaxed_in": "r²SCAN", "starting_structure": "a calculated one from the Materials Project"}, "values": {"replaces": "Al", "site": ["Al", "6k", 0.2971, 0, 0.5], "heat_of_solution_from_its_element_eV": -0.15, "chemical_potential_of_the_replaced_atom_for_that_heat_from_its_element_eV": -0.92, "heat_of_solution_at_saturation_eV": -0.02, "change_of_volume_Å3_per_solute_atom": 0.7, "solute_moment_μB": 3.6}, "ground_state": {"method": "r²SCAN", "program": "dft", "energy_above_hull_meV_per_atom": 0, "magnetic_order": "none"}, "notes_on_the_results": {"notes": ["Its heat of solution on Al2 is −0.15 eV, counted from antiferromagnetic δ-Mn (space group Im-3m, lower in r²SCAN than its usual form), so dissolving it gives off heat. That is for the growth of the host that favours the solute most, with a chemical potential, counted from the element at 0 K, of −0.92 eV for Al, in equilibrium with solid YNiAl₂ from the Materials Project and solid YNi₃Al₂ (structure by analogy). The heat would be −0.13 eV on Al1, 0.40 eV on Ni, 0.56 eV on Y1 and 1.58 eV on Y2, in the growth that favours each. So those differences needn't be site preferences. The Mn prefers the site of Al2 to that of Ni by 1.05 eV where the host is grown poorest in Al, the site of Al2 to that of Ni by 0.06 eV where it is poorest in Ni, and the site of Al2 to that of Ni by 0.24 eV where it is poorest in Y. At saturation the heat on Al2 is −0.02 eV, with chemical potentials, counted from the elements at 0 K, of 0.00 eV for Mn and −0.78 eV for Al, in equilibrium with solid YNiAl₂ from the Materials Project and solid Ni₂MnAl from the Materials Project. With little or no cost even then, it may dissolve far beyond the dilute limit, or form a compound that isn't listed.", "With the Mn on Al2, relaxing moves the nearest atoms: 4 Ni by 0.03 Å outwards; 4 Al by 0.02 Å inwards on average. The Mn stays on the site, and as nearest neighbours has 4 Ni at 2.51 Å and 4 Al at 2.64 to 2.70 Å. By the cell's stress and the host's bulk modulus, each atom of Mn would swell the crystal by 0.7 Å³, or 4% of a mean atom's volume. The Mn has a moment of 3.62 μB. A real solute's may fluctuate or be screened, which this calculation can't show, and its size and heat depend on it. The cell has a net moment of 3.96 μB, along the solute's. The host's largest moments, up to 0.18 μB, are on 4 Ni at 2.5 Å from the solute's site.", "On Al1 the Mn would change the volume by +0.2 Å³, has a moment of 3.57 μB, and has 4 Ni at 2.52 Å and 4 Al at 2.69 Å. On Ni it would change the volume by +6.5 Å³, has a moment of 3.18 μB, and has 6 Al at 2.53 to 2.55 Å, 2 Ni at 2.76 Å and 1 Y at 2.86 Å. On Y1 it would change the volume by −7.9 Å³, has a moment of 4.25 μB, and has 6 Ni at 2.70 Å and 12 Al at 3.34 Å. On Y2 it would change the volume by −7.7 Å³, has a moment of 4.37 μB, and has 6 Ni at 3.09 Å and 12 Al at 3.12 to 3.30 Å.", "No site between the atoms was calculated. Each cell was relaxed again after the Mn had been pushed 0.3 Å off its place, so that no symmetry could hold it. That gained no more than 0.02 eV. A lower form may still have been missed. Zero-point motion and the entropy of vibrations are left out."]}, "run_times": {"this_property": ["Choice of a supercell: 3 s on 16 vCPUs (AMD EPYC).", "r²SCAN single point, 13 runs: from 46 s (54 atoms, 3×3×3 k-mesh, spin-polarised) to 7.8 min (54 atoms, 176 k-points, spin-polarised) on 16 vCPUs (AMD EPYC), summing to 34 min.", "r²SCAN relaxation in a fixed cell, 20 runs (54 atoms, 3×3×3 k-mesh): from 14 s (4 steps) to 3.4 min (spin-polarised, 5 steps) on 16 vCPUs (AMD EPYC), summing to 26 min.", "Together these used 16 vCPU-hours.", "Its runs, timed or not, include those on the perfect crystal, but not any shared ones behind its elements' energies and its competing phases."]}}